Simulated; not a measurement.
{"formula": "SrPt2In2", "space_group": "P2_1/m", "property": "electric field gradients and quadrupole couplings", "method": {"name": "r²SCAN", "program": "dft", "known_error": "These runs use's own PAW data, which differ from the ground state's."}, "notes": ["The gradients are for atoms at rest. Vzz is the tensor's principal value of largest size. A coupling is the size of eQVzz/h, for the isotope's tabulated quadrupole moment Q (Stone, IAEA, INDC(NDS)-0833, 2021). A site's number counts its element's sites in the structure's order.", "Spin–orbit coupling is left out, which can move the gradients at and beside Pt and In. In our tests it moved some heavy elements' by next to nothing, and Bi's in Bi₂Se₃ by over half.", "At Sr, In1 and In2, a coarser mesh of k-points may change the gradient by up to a quarter, or by 0.04 × 10²¹ V/m² where it is small."], "caution": "The crystal's structure or ground state is in some doubt; see the notes after the results.", "values": {"sites": {"Sr": {"Vzz_1e21_V_per_m2": 2.82, "asymmetry": 0.55, "isotope": "87Sr", "quadrupole_coupling_size_MHz": 20.8, "highest_NQR_line_MHz": 3.38}, "Pt1": {"Vzz_1e21_V_per_m2": 7.3, "asymmetry": 0.44, "Vzz_axis": "along b"}, "Pt2": {"Vzz_1e21_V_per_m2": 21.6, "asymmetry": 0.57, "Vzz_axis": "at 61° to its shortest bond (to In)"}, "In1": {"Vzz_1e21_V_per_m2": -5.96, "asymmetry": 0.66, "isotope": "115In", "quadrupole_coupling_size_MHz": 111, "highest_NQR_line_MHz": 17.9}, "In2": {"Vzz_1e21_V_per_m2": 1.71, "asymmetry": 0.24, "isotope": "115In", "quadrupole_coupling_size_MHz": 31.9, "highest_NQR_line_MHz": 5.3}}}, "structure": {"cell": {"a": 4.863, "b": 4.592, "c": 10.524, "beta": 93.97}, "sites": [["Sr", "2e", 0.2224, 0.25, 0.2424], ["Pt", "2e", 0.2747, 0.25, 0.6312], ["Pt", "2e", 0.8315, 0.25, 0.9963], ["In", "2e", 0.3185, 0.25, 0.8856], ["In", "2e", 0.7551, 0.25, 0.5052]], "relaxed_in": "r²SCAN", "starting_structure": "a calculated one from the Alexandria database"}, "ground_state": {"method": "r²SCAN", "program": "dft", "energy_above_hull_meV_per_atom": 0, "magnetic_order": "none"}, "notes_on_the_results": {"notes": ["By Löwdin's projections in the DFT code, Pt1's d orbitals hold 9.14 electrons, and dxy + dx²−y² − (dxz + dyz)/2 − dz² is +0.01, with z along the axis of Vzz; Pt2's d orbitals hold 9.15 electrons, and dxy + dx²−y² − (dxz + dyz)/2 − dz² is −0.09, with z along the axis of Vzz. These counts move charge from anions to cations, so they compare only between sites with like neighbours, and to about 0.03 electron. A positive imbalance makes Vzz more positive, but uneven p orbitals, which aren't counted, often outweigh it.", "The gradient at Pt1 and Pt2 is what is left of large parts that cancel.", "We haven't compared a gradient at Pt1 and Pt2 with measurement, so the known error doesn't cover it.", "The remaining notes are on the crystal's structure and ground state.", "Learned potentials relaxed some other structures of this formula and put them higher, and DFT didn't calculate them, so one may still be lower."]}, "run_times": {"this_property": ["r²SCAN single point with electric field gradients (10 atoms, 1,716 k-points): 27 s on 16 vCPUs (AMD EPYC).", "r²SCAN single point with electric field gradients on a coarser k-mesh as a check (10 atoms, 800 k-points): 1.9 min on 4 vCPUs (Intel Xeon).", "r²SCAN single point (10 atoms, 384 k-points): 18 s on 16 vCPUs (AMD EPYC).", "Together these used 20 vCPU-minutes."]}}